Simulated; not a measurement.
{"formula": "Gd4Zr3O12", "space_group": "P-1", "property": "electric field gradients and quadrupole couplings", "method": {"name": "r²SCAN", "program": "dft", "known_error": "In our tests on 74 crystals, none a known magnet or with a U, 83 quadrupole couplings lay typically 10% from the measured ones, but small ones can be far off, and in four salts with nearly degenerate d orbitals Fe's Mössbauer splittings were mostly 1.6 to 3 times too large."}, "notes": ["The gradients are for atoms at rest. Vzz is the tensor's principal value of largest size. A coupling is the size of eQVzz/h, for the isotope's tabulated quadrupole moment Q (Stone, IAEA, INDC(NDS)-0833, 2021). A site's number counts its element's sites in the structure's order.", "Spin–orbit coupling is left out, which can move the gradients at and beside Gd. In our tests it moved some heavy elements' by next to nothing, and Bi's in Bi₂Se₃ by over half.", "The gradient at Gd1, Gd2, Gd3 and Gd4 is less sure than the known error says: in our tests on three metals, Gd's was 0.4 to 1.6 times the measured one.", "The gradients are those of the magnetic state, whose order, uneven filling of the orbitals or slight distortion can give a site a gradient or an asymmetry that the structure's symmetry forbids. Where it makes a site's atoms differ, the largest is given. An NQR line leaves out the hyperfine field of that order, which would split it.", "The remaining notes are on the crystal's structure and ground state.", "The gap in r²SCAN is typically 20 to 30% too narrow, by our tests.", "r²SCAN can choose the wrong magnetic order, or give one to a crystal that really has none."], "caution": "Some of these results are doubtful; see the notes after them.", "structure": {"cell": {"a": 6.422, "b": 6.518, "c": 12.87, "alpha": 99.2, "beta": 99.13, "gamma": 99.34}, "sites": [["Gd", "2i", 0.1152, 0.1327, 0.4005], ["Gd", "2i", 0.1917, 0.3887, 0.6819], ["Gd", "2i", 0.206, 0.3897, 0.1811], ["Gd", "2i", 0.3567, 0.6973, 0.9489], ["Zr", "2i", 0.1075, 0.1424, 0.9049], ["Zr", "2i", 0.3524, 0.6711, 0.448], ["Zr", "2i", 0.4901, 0.9928, 0.7464], ["O", "2i", 0.0612, 0.8344, 0.9618], ["O", "2i", 0.0684, 0.4113, 0.8431], ["O", "2i", 0.0926, 0.8176, 0.462], ["O", "2i", 0.0965, 0.4367, 0.3434], ["O", "2i", 0.1804, 0.0554, 0.7185], ["O", "2i", 0.187, 0.0316, 0.2046], ["O", "2i", 0.313, 0.3994, 0.0261], ["O", "2i", 0.3297, 0.4224, 0.5325], ["O", "2i", 0.4194, 0.0733, 0.9043], ["O", "2i", 0.4289, 0.7017, 0.2962], ["O", "2i", 0.4284, 0.685, 0.7788], ["O", "2i", 0.479, 0.1168, 0.41]], "relaxed_in": "r²SCAN", "starting_structure": "a guess, made by putting other elements into another crystal's structure, and relaxing or resizing it with learned potentials"}, "values": {"sites": {"Gd1": {"Vzz_1e21_V_per_m2": 17.1, "asymmetry": 0.88, "isotope": "155Gd", "quadrupole_coupling_size_MHz": 525, "highest_NQR_line_MHz": 294}, "Gd2": {"Vzz_1e21_V_per_m2": 9.14, "asymmetry": 0.89, "isotope": "155Gd", "quadrupole_coupling_size_MHz": 281, "highest_NQR_line_MHz": 158}, "Gd3": {"Vzz_1e21_V_per_m2": -20.2, "asymmetry": 0.31, "isotope": "155Gd", "quadrupole_coupling_size_MHz": 621, "highest_NQR_line_MHz": 316}, "Gd4": {"Vzz_1e21_V_per_m2": -16.2, "asymmetry": 0.4, "isotope": "155Gd", "quadrupole_coupling_size_MHz": 497, "highest_NQR_line_MHz": 255}, "Zr1": {"Vzz_1e21_V_per_m2": 7.4, "asymmetry": 0.39, "isotope": "91Zr", "quadrupole_coupling_size_MHz": 31.5, "highest_NQR_line_MHz": 9.18}, "Zr2": {"Vzz_1e21_V_per_m2": 9.36, "asymmetry": 0.75, "isotope": "91Zr", "quadrupole_coupling_size_MHz": 39.8, "highest_NQR_line_MHz": 11.0}, "Zr3": {"Vzz_1e21_V_per_m2": 11.8, "asymmetry": 0.3, "isotope": "91Zr", "quadrupole_coupling_size_MHz": 50.2, "highest_NQR_line_MHz": 14.8}, "O1": {"Vzz_1e21_V_per_m2": 3.12, "asymmetry": 0.27, "Vzz_axis": "at 31° to its shortest bond (to Zr)", "isotope": "17O", "quadrupole_coupling_size_MHz": 1.93, "highest_NQR_line_MHz": 0.571}, "O2": {"Vzz_1e21_V_per_m2": -2.28, "asymmetry": 0.65, "Vzz_axis": "at 74° to its shortest bond (to Zr)", "isotope": "17O", "quadrupole_coupling_size_MHz": 1.41, "highest_NQR_line_MHz": 0.396}, "O3": {"Vzz_1e21_V_per_m2": -1.81, "asymmetry": 0.74, "Vzz_axis": "at 69° to its shortest bond (to Zr)", "isotope": "17O", "quadrupole_coupling_size_MHz": 1.12, "highest_NQR_line_MHz": 0.31}, "O4": {"Vzz_1e21_V_per_m2": -2.18, "asymmetry": 0.8, "Vzz_axis": "at 90° to its shortest bond (to Zr)", "isotope": "17O", "quadrupole_coupling_size_MHz": 1.35, "highest_NQR_line_MHz": 0.368}, "O5": {"Vzz_1e21_V_per_m2": -1.92, "asymmetry": 0.58, "Vzz_axis": "at 18° to its shortest bond (to Zr)", "isotope": "17O", "quadrupole_coupling_size_MHz": 1.19, "highest_NQR_line_MHz": 0.337}, "O6": {"Vzz_1e21_V_per_m2": 2.01, "asymmetry": 0.58, "Vzz_axis": "at 89° to its shortest bond (to Zr)", "isotope": "17O", "quadrupole_coupling_size_MHz": 1.25, "highest_NQR_line_MHz": 0.353}, "O7": {"Vzz_1e21_V_per_m2": 2.66, "asymmetry": 0.63, "Vzz_axis": "at 26° to its shortest bond (to Zr)", "isotope": "17O", "quadrupole_coupling_size_MHz": 1.65, "highest_NQR_line_MHz": 0.464}, "O8": {"Vzz_1e21_V_per_m2": 2.19, "asymmetry": 0.22, "Vzz_axis": "at 26° to its shortest bond (to Zr)", "isotope": "17O", "quadrupole_coupling_size_MHz": 1.35, "highest_NQR_line_MHz": 0.402}, "O9": {"Vzz_1e21_V_per_m2": -2.32, "asymmetry": 0.71, "Vzz_axis": "at 79° to its shortest bond (to Zr)", "isotope": "17O", "quadrupole_coupling_size_MHz": 1.43, "highest_NQR_line_MHz": 0.398}, "O10": {"Vzz_1e21_V_per_m2": 1.88, "asymmetry": 0.31, "Vzz_axis": "at 15° to its shortest bond (to Zr)", "isotope": "17O", "quadrupole_coupling_size_MHz": 1.17, "highest_NQR_line_MHz": 0.343}, "O11": {"Vzz_1e21_V_per_m2": -1.45, "asymmetry": 0.75, "Vzz_axis": "at 48° to its shortest bond (to Zr)", "isotope": "17O", "quadrupole_coupling_size_MHz": 0.897, "highest_NQR_line_MHz": 0.247}, "O12": {"Vzz_1e21_V_per_m2": 1.45, "asymmetry": 0.68, "Vzz_axis": "at 90° to its shortest bond (to Zr)", "isotope": "17O", "quadrupole_coupling_size_MHz": 0.896, "highest_NQR_line_MHz": 0.25}}}, "ground_state": {"method": "r²SCAN", "program": "dft", "energy_above_hull_meV_per_atom": 11, "magnetic_order": "antiferromagnetic", "kind_of_order_is_decided_in_this_method": false}, "notes_on_the_results": {"notes": ["By Löwdin's projections, O1's p orbital along the axis of Vzz holds 1.64 electrons, and the two across it 1.68 each on average; O7's p orbital along the axis of Vzz holds 1.64 electrons, and the two across it 1.67 each on average; O9's p orbital along the axis of Vzz holds 1.69 electrons, and the two across it 1.66 each on average. These counts move charge from anions to cations, so they compare only between sites with like neighbours, and to about 0.03 electron. In our tests an imbalance of under 0.2 electron followed the gradient poorly.", "Where the asymmetry is near 1, Vzz's sign and axis say little.", "The remaining notes are on the crystal's structure and ground state.", "The crystal lies 11 meV per atom above another structure of this formula, one built by analogy with a form of Y₄Zr₃O₁₂, in space group P-1 too but with its atoms arranged differently.", "The magnetic order is undecided, since the lowest states are too close to rank with confidence."]}, "run_times": {"this_property": ["r²SCAN single point with electric field gradients (38 atoms, 100 k-points, spin-polarised): 4.5 min on 16 vCPUs (AMD EPYC).", "r²SCAN single point (38 atoms, 100 k-points, spin-polarised): 5.3 min on 16 vCPUs (AMD EPYC).", "Together these used 2.6 vCPU-hours."]}}